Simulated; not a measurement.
{"formula": "Tb4MgIr", "space_group": "F-43m", "property": "plasma frequency and Fermi velocity", "method": {"name": "r²SCAN", "program": "Our DFT code and BoltzTraP2 26.3.1", "known_error": "In our tests on 28 metals, its plasma frequencies missed the measured ones by 13% in the median and were mostly too high, most of all in the magnets Fe and FeSn, at 1.7 and 2.6 times the measured."}, "notes": ["BoltzTraP2 interpolated the bands from 220 irreducible k-points. The sums over the Fermi surface are at 300 K, without spin–orbit coupling. The plasma frequency is Drude's, unscreened. All electrons are taken to have one mean free path λ, which isn't calculated. Correlations that make electrons heavier are left out.", "The remaining notes are on the crystal's structure and ground state.", "Tb is calculated as trivalent, with its 4f electrons held in the core, so their moment and levels are left out. Its PAW file is pslibrary's, regenerated with an added f projector that was set by agreement with VASP.", "The ground state's values with spin–orbit coupling are our DFT code's without it, plus the changes that VASP finds in r²SCAN, since our DFT code can't add it with our PAW files that hold 4f electrons in the core."], "values": {"plasma_frequency_eV": 1.62, "rms_fermi_velocity_1e5_m_per_s": 1.88, "resistivity_times_mean_free_path_1e-16_ohm_m2": 37.5}, "structure": {"cell": {"a": 13.739}, "sites": [["Tb", "16e", 0.0959, 0.0959, 0.0959], ["Tb", "24f", 0.3124, 0, 0], ["Tb", "24g", 0.5621, 0.25, 0.25], ["Mg", "16e", 0.329, 0.329, 0.329], ["Ir", "16e", 0.8911, 0.8911, 0.8911]], "relaxed_in": "r²SCAN", "starting_structure": "a calculated one from the Materials Project"}, "ground_state": {"method": "r²SCAN", "program": "our DFT code", "energy_above_hull_meV_per_atom": 0, "magnetic_order_without_4f_moments": "none"}, "notes_on_the_results": {"notes": ["On their own k-mesh, these sums have 0.76 states per eV and atom at the Fermi level."]}, "run_times": {"this_property": ["Our DFT code, r²SCAN single point with band energies, 9 runs (24 atoms, 4×4×4 k-mesh): from 15 s (bands at 10 k-points) to 2.8 min (bands at 320 k-points) on 16 vCPUs (AMD EPYC), summing to 14 min.", "BoltzTraP2, band interpolation and Boltzmann transport, 5 runs (24 atoms): from 3 s (15 bands, 10 irreducible k-points) to 8 s (16 bands, 220 irreducible k-points) on 4 vCPUs (AMD EPYC), summing to 22 s.", "Together these used 3.8 vCPU-hours."]}}